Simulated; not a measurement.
{"material": "amorphous SiO₂/largely crystalline HfO₂ with an oxide layer of 50% Be and 50% La, at 3.6×10¹⁴ cations/cm²", "family": "thinner and thicker dipole layers between amorphous silica and largely crystalline hafnia", "design": {"dopant": "La", "codopant": "Be", "share": 50, "cations": 4}, "added_cations_1e14_per_cm2": {"Be": 1.81, "La": 1.81}, "method": "Learned potentials made this structure. NEP89 quenched the two films, and PET-MAD relaxed them, and then, with every mass set to 25 u, melted the middle of the stack at 5000 K, held it at 3200 K for 4.5 ps, cooled it to 1400 K in 9 ps and then to 100 K, and relaxed it. r²SCAN at 500 eV (PAW, Γ point, dipole correction) then relaxed it for up to 12 steps, towards 0.12 eV/Å. Atoms tagged 0 stayed where the potentials put them, and those tagged 2 moved as one body. The undoped stacks' and crystalline oxides' values were calculated beforehand in the DFT code, with the same PAW files. A threshold shift is the vacuum step of a blank, which is the same stack with a layer of HfO₂, less this stack's. The blank's layer has as many cations as this one. What HSE06 adds to the blank is taken from a blank with eight. No cell was tested for whether bonds still join the silica to the hafnia.", "check_against_measurements": "At this dose the method failed its check. With La, Al and Y, mean shifts from the blank were 0.165 V off, where predicting no shift gives 0.166, though the three came out in the measured order. From the stack with no layer, which wasn't the check's zero, they were 0.05 V off. The measured values were interpolated or scaled from other doses, and the other elements and quantities are unchecked at this one. No measured shift was compared for Be. Measured with La alone, in other stacks: −55 mV for each 10¹⁴/cm² (Suarez-Segovia et al., IEEE Electron Device Letters), and −0.35 V from a cap of unknown dose (Sato et al., VLSI Symposium 2008).", "limits": "There is no silicon channel, gate metal or fixed charge, and the layer was put at the interface by hand. The potentials have no explicit long-range electrostatics. PET-MAD's energies favour large dipoles more than r²SCAN's do, so it probably exaggerates differences between layers. The slab's free faces can set its gap. The melt's height is fixed by an assumed volume for each oxide, which the added thickness mostly repeats.", "note": "This is one small glass. Its step scatters from glass to glass by 0.6 to 1.2 V, depending on the layer, so only the mean of many is a prediction. A state's shares are as the DFT code divides it among the atoms, and another division would give other shares.", "zero_of_the_shifts": "The blank only adds HfO₂ to HfO₂, which should shift nothing, yet its vacuum step lies 0.21 ± 0.05 V from that of the stack with no layer, for an unknown cause. So the zero of these shifts is unsure by about that much, and those from the blank were mostly more negative than the measured ones.", "threshold_shift_of_all_cells_V": {"mean": -0.301, "standard_error": 0.077, "cells": 127, "mean_from_the_stack_with_no_layer": -0.089}, "r2SCAN": {"vacuum_step_hafnia_less_silica_eV": -2.78, "slab_gap_eV": 2.959, "highest_filled_state_shares": {"O": 0.94, "Si": 0.03, "Hf": 0.01, "La": 0.0, "Be": 0.02}, "lowest_empty_state_shares": {"O": 0.42, "Si": 0.01, "Hf": 0.57, "La": 0.0, "Be": 0.0}, "threshold_shift_V": 1.369, "largest_force_left_eV_per_angstrom": 0.291, "dopants": {"Be": {"effective_coordination_number": 3.25, "oxygen_bond_angstrom": 1.585, "share_of_its_oxygens_on_Si": 0.86, "share_of_its_oxygens_on_Hf": 0.14}, "La": {"effective_coordination_number": 5.76, "oxygen_bond_angstrom": 2.429, "share_of_its_oxygens_on_Si": 0.4, "share_of_its_oxygens_on_Hf": 0.6}}, "Si_O_Si_bridges": 41, "oxygens_on_one_Si": 14, "O_O_bonds": 0}, "structure_from_the_learned_potentials": {"cell_angstrom": [10.5, 10.5, 28.0], "elements": "O Si O Si O O Si Si O Si O Si O O O O Si O O O O Si Si O O O Si O O O O O Si O O O O Si O O O O Si O O Si Si Si O O O Si O O Si O O O O O O Si Si O O O O O Si Si Si Si O Hf O O Hf O O O Hf Hf O O O Hf O Hf O Hf O O Hf O O O O Hf O O O O O Hf Hf O O Hf Hf O O Hf Hf O Hf O O Hf O O O O O O O O Hf O Hf O Hf O O O O O O Hf O O O Hf Hf Hf O La La O Be O O Be O", "tags": "001110000111110001010111100110010101011101101011111100110110000000000011112222222112121111212222121111112121222222222121111222211122121211112111111111111", "positions_angstrom": [[10.264, 2.8, 5.568], [2.263, 7.018, 7.112], [4.912, 5.506, 12.634], [5.435, 6.469, 15.744], [2.692, 6.045, 11.161], [3.798, 2.827, 8.357], [10.419, 5.594, 7.607], [8.931, 3.667, 6.076], [3.517, 6.931, 6.109], [3.573, 4.977, 12.004], [4.924, 1.514, 10.218], [3.733, 2.527, 9.96], [7.718, 3.745, 11.381], [5.948, 9.813, 11.03], [2.628, 7.058, 8.692], [5.298, 7.05, 7.933], [6.586, 6.3, 8.525], [10.185, 10.231, 13.916], [7.691, 7.498, 8.59], [8.913, 6.162, 10.53], [1.378, 5.684, 6.929], [0.702, 0.974, 14.212], [4.647, 9.074, 11.689], [9.494, 2.459, 10.133], [0.77, 10.483, 11.185], [4.754, 1.205, 6.415], [3.985, 2.627, 6.752], [7.376, 1.289, 9.977], [1.4, 0.637, 15.643], [5.816, 10.239, 8.386], [1.142, 0.468, 6.198], [4.046, 8.202, 10.454], [9.658, 3.0, 8.638], [6.448, 6.68, 14.58], [2.437, 2.69, 6.204], [1.79, 1.354, 13.089], [10.167, 6.987, 8.384], [7.576, 5.352, 11.108], [3.863, 3.804, 10.918], [5.117, 8.145, 12.883], [7.506, 3.908, 5.29], [1.355, 8.122, 10.602], [6.033, 0.423, 9.863], [3.308, 9.922, 7.508], [8.375, 1.267, 12.404], [5.055, 7.336, 6.345], [0.524, 9.384, 10.044], [9.05, 7.393, 9.467], [6.421, 5.642, 9.994], [4.031, 5.71, 15.564], [9.474, 8.854, 10.028], [9.662, 3.306, 15.274], [1.452, 8.335, 6.604], [1.031, 9.946, 8.604], [2.715, 7.344, 10.248], [8.277, 4.138, 15.148], [5.306, 8.948, 6.122], [2.43, 1.726, 10.487], [7.377, 6.219, 12.457], [5.923, 6.235, 5.48], [10.247, 4.506, 8.79], [1.723, 9.815, 7.182], [6.281, 4.722, 6.051], [6.855, 5.044, 7.54], [4.933, 3.802, 6.123], [8.547, 2.899, 7.459], [9.44, 5.187, 6.386], [0.447, 2.175, 8.052], [0.943, 2.064, 6.483], [4.836, 10.209, 7.08], [2.169, 0.657, 11.671], [8.208, 2.154, 11.091], [2.364, 3.048, 17.138], [2.005, 5.598, 14.856], [0.587, 6.484, 22.647], [0.582, 8.926, 22.708], [9.337, 2.538, 22.285], [2.333, 6.533, 20.688], [4.082, 6.483, 22.645], [2.334, 1.286, 20.704], [2.333, 7.779, 22.277], [4.117, 4.039, 17.434], [0.429, 4.367, 15.394], [9.333, 9.258, 20.895], [9.071, 10.478, 16.99], [5.836, 2.538, 22.286], [3.845, 0.13, 18.922], [5.963, 1.488, 18.554], [2.083, 5.607, 17.062], [2.173, 6.971, 18.56], [5.83, 6.537, 20.687], [10.118, 2.218, 14.252], [0.586, 5.121, 21.17], [2.334, 4.004, 20.888], [7.585, 8.926, 22.71], [0.584, 3.683, 22.704], [7.718, 2.632, 18.645], [9.334, 7.782, 22.278], [7.475, 5.352, 19.027], [7.472, 7.971, 18.566], [7.577, 0.228, 19.131], [5.829, 2.998, 17.011], [9.518, 2.784, 16.846], [9.189, 6.913, 18.536], [4.084, 10.373, 21.186], [0.511, 2.707, 18.921], [9.337, 6.534, 20.691], [0.605, 4.199, 17.583], [7.585, 10.374, 21.188], [5.836, 4.009, 20.891], [7.585, 1.241, 22.663], [2.335, 2.536, 22.286], [0.584, 10.373, 21.187], [9.338, 4.004, 20.886], [7.588, 5.12, 21.167], [0.588, 1.239, 22.663], [4.082, 8.924, 22.706], [9.352, 1.225, 18.548], [4.085, 1.238, 22.662], [4.145, 2.596, 18.851], [4.145, 5.352, 18.931], [5.493, 7.886, 16.632], [8.771, 7.784, 16.284], [5.835, 9.262, 20.898], [7.588, 3.683, 22.701], [5.835, 1.29, 20.704], [5.833, 7.78, 22.277], [0.757, 7.038, 14.569], [7.52, 9.418, 16.341], [2.549, 8.412, 16.951], [4.084, 5.12, 21.169], [2.333, 9.259, 20.895], [9.335, 5.337, 17.306], [9.335, 1.285, 20.705], [0.401, 7.906, 18.35], [7.582, 6.486, 22.641], [4.158, 7.898, 18.923], [2.222, 1.604, 18.684], [0.664, 5.486, 19.123], [5.808, 0.034, 17.076], [4.084, 3.681, 22.702], [7.648, 4.082, 17.292], [4.196, 9.267, 17.511], [5.911, 6.771, 18.668], [6.077, 5.512, 16.957], [0.433, 9.071, 16.044], [8.772, 6.434, 14.303], [0.686, 0.21, 18.947], [5.808, 6.713, 12.969], [7.721, 9.932, 14.541], [2.544, 4.636, 13.267], [8.67, 0.196, 13.486], [3.425, 10.164, 11.993]]}, "structure_after_r2SCAN": {"cell_angstrom": [10.5, 10.5, 28.0], "elements": "O Si O Si O O Si Si O Si O Si O O O O Si O O O O Si Si O O O Si O O O O O Si O O O O Si O O O O Si O O Si Si Si O O O Si O O Si O O O O O O Si Si O O O O O Si Si Si Si O Hf O O Hf O O O Hf Hf O O O Hf O Hf O Hf O O Hf O O O O Hf O O O O O Hf Hf O O Hf Hf O O Hf Hf O Hf O O Hf O O O O O O O O Hf O Hf O Hf O O O O O O Hf O O O Hf Hf Hf O La La O Be O O Be O", "tags": "001110000111110001010111100110010101011101101011111100110110000000000011112222222112121111212222121111112121222222222121111222211122121211112111111111111", "positions_angstrom": [[10.264, 2.8, 5.568], [2.263, 7.018, 7.112], [4.853, 5.373, 12.772], [5.007, 7.211, 15.357], [2.909, 6.238, 11.174], [3.798, 2.827, 8.357], [10.419, 5.594, 7.607], [8.931, 3.667, 6.076], [3.517, 6.931, 6.109], [3.486, 5.027, 12.056], [4.972, 1.644, 10.235], [3.703, 2.566, 9.959], [7.662, 3.809, 11.299], [5.917, 9.927, 11.049], [2.628, 7.058, 8.692], [5.298, 7.05, 7.933], [6.586, 6.3, 8.525], [10.073, 10.811, 13.886], [7.691, 7.498, 8.59], [8.882, 6.222, 10.559], [1.378, 5.684, 6.929], [0.615, 1.548, 14.115], [4.588, 9.186, 11.63], [9.488, 2.488, 10.147], [0.766, 10.479, 11.221], [4.754, 1.205, 6.415], [3.985, 2.627, 6.752], [7.393, 1.315, 9.904], [1.215, 1.275, 15.623], [5.816, 10.239, 8.386], [1.142, 0.468, 6.198], [3.925, 8.514, 10.314], [9.658, 3.0, 8.638], [6.315, 6.923, 14.533], [2.437, 2.69, 6.204], [1.776, 1.574, 13.004], [10.167, 6.987, 8.384], [7.531, 5.402, 11.072], [3.652, 3.814, 10.977], [5.03, 8.109, 12.708], [7.506, 3.908, 5.29], [1.305, 8.109, 10.6], [6.019, 0.492, 9.835], [3.308, 9.922, 7.508], [8.184, 1.439, 12.396], [5.055, 7.336, 6.345], [0.516, 9.405, 10.045], [9.053, 7.418, 9.451], [6.358, 5.677, 9.988], [3.519, 7.018, 14.879], [9.461, 8.88, 10.032], [9.416, 3.846, 14.944], [1.452, 8.335, 6.604], [1.031, 9.946, 8.604], [2.725, 7.466, 10.206], [7.939, 4.521, 14.85], [5.306, 8.948, 6.122], [2.445, 1.652, 10.399], [7.223, 6.293, 12.38], [5.923, 6.235, 5.48], [10.247, 4.506, 8.79], [1.723, 9.815, 7.182], [6.281, 4.722, 6.051], [6.855, 5.044, 7.54], [4.933, 3.802, 6.123], [8.547, 2.899, 7.459], [9.44, 5.187, 6.386], [0.447, 2.175, 8.052], [0.943, 2.064, 6.483], [4.836, 10.209, 7.08], [2.148, 0.715, 11.671], [8.145, 2.234, 11.027], [1.947, 3.625, 16.848], [1.689, 6.269, 14.532], [0.144, 7.19, 22.307], [0.139, 9.631, 22.368], [8.894, 3.243, 21.946], [1.89, 7.239, 20.348], [3.64, 7.188, 22.305], [1.891, 1.991, 20.364], [1.89, 8.485, 21.937], [3.644, 4.643, 17.256], [-0.007, 5.098, 15.084], [8.89, 9.964, 20.555], [8.653, 11.079, 16.714], [5.393, 3.243, 21.946], [3.444, 0.796, 18.521], [5.55, 2.14, 18.182], [1.85, 6.128, 16.7], [1.857, 7.563, 18.222], [5.388, 7.243, 20.347], [10.132, 2.858, 13.93], [0.143, 5.826, 20.83], [1.891, 4.709, 20.549], [7.142, 9.631, 22.37], [0.141, 4.388, 22.365], [7.317, 3.314, 18.072], [8.891, 8.487, 21.938], [6.975, 6.028, 18.641], [7.062, 8.649, 18.227], [7.151, 0.962, 18.808], [5.301, 3.606, 16.67], [9.403, 3.242, 16.473], [8.81, 7.484, 18.162], [3.641, 11.078, 20.846], [0.111, 3.352, 18.649], [8.894, 7.239, 20.351], [0.216, 4.791, 17.247], [7.142, 11.079, 20.848], [5.393, 4.714, 20.551], [7.142, 1.946, 22.323], [1.892, 3.241, 21.946], [0.141, 11.078, 20.847], [8.895, 4.709, 20.547], [7.144, 5.825, 20.828], [0.144, 1.944, 22.323], [3.639, 9.63, 22.366], [8.94, 1.936, 18.185], [3.642, 1.944, 22.322], [3.713, 3.262, 18.643], [3.619, 6.068, 18.694], [5.227, 8.608, 16.246], [8.536, 8.282, 16.245], [5.392, 9.968, 20.559], [7.145, 4.388, 22.361], [5.392, 1.995, 20.364], [5.39, 8.486, 21.937], [0.398, 7.711, 14.282], [7.189, 9.871, 16.209], [2.188, 8.964, 16.646], [3.641, 5.825, 20.83], [1.89, 9.964, 20.555], [8.873, 5.804, 17.05], [8.892, 1.99, 20.365], [0.054, 8.485, 18.106], [7.139, 7.191, 22.301], [3.799, 8.616, 18.557], [1.759, 2.177, 18.297], [0.282, 6.114, 18.759], [5.489, 0.657, 16.747], [3.64, 4.386, 22.362], [7.08, 4.776, 16.751], [3.807, 9.939, 17.103], [5.494, 7.449, 18.333], [5.265, 6.123, 16.66], [0.084, 9.686, 15.919], [8.581, 7.219, 13.995], [0.23, 0.835, 18.62], [5.694, 6.66, 12.869], [7.701, 9.895, 14.332], [2.309, 4.934, 13.238], [8.56, 0.41, 13.423], [3.403, 10.256, 12.114]]}, "run_times": ["melt and quench of 2 cells with the learned potential PET-MAD, 64 runs (153 atoms): 1,815 to 4,744 s each on 4 vCPUs (AMD EPYC, Intel Xeon).", "r²SCAN relaxation, 127 runs (153 atoms): 96 to 649 s each on 16 vCPUs (AMD EPYC, Intel Xeon).", "HSE06 single point, 4 runs (153 atoms): 370 to 755 s each on 16 vCPUs (AMD EPYC, Intel Xeon)."]}